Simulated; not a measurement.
{"formula": "C16H20NiO10", "space_group": "P-1", "property": "effective masses", "method": {"name": "r²SCAN+rVV10 without spin–orbit coupling or phonons, as the bare bands' conductivity masses, averaged over each edge's carriers at 300 K", "program": "The DFT code and BoltzTraP2 26.3.1", "known_error": "We have no test on magnets or on bands as narrow as its holes', whose masses depend strongly on the functional, and whose real carriers often hop as small polarons."}, "notes": ["A carrier's mass is the harmonic mean over directions.", "The distance to the next band is the least at one k-point, among the states within 0.1 eV of the edge.", "A density-of-states mass is that of one band with both spins which would hold as many carriers.", "The moments are held in their order, which a real crystal may have lost at 300 K. Another order, even of nearly the same energy, can halve or double a heavy mass.", "Values are capped at 50 mₑ. A heavier mass is only rough, and the interpolation's noise can make it far too light.", "Coordinates of k are in the reciprocal axes of the conventional cell.", "The remaining notes are on the crystal's structure and ground state.", "Without a U, the gap in r²SCAN+rVV10 of a compound with moments on an open d shell can be several times too narrow.", "r²SCAN+rVV10 can choose the wrong magnetic order, or give one to a crystal that really has none."], "caution": "The crystal's structure or ground state is in some doubt; see the notes after the results.", "values": {"electron_mass_mₑ": 1.6, "electron_masses_by_direction_mₑ": {"at 12° from b": 0.93, "at 14° from the normal to the bc plane": 1.3, "normal to the ab plane": "over 50"}, "electron_density_of_states_mass_mₑ": 2.1, "effective_density_of_conduction_states_at_300_K_per_cm3": 7.7e+19, "conduction_bottom_at": "Γ", "distance_to_the_next_conduction_band_of_its_spin_eV": 0.14, "distance_to_the_conduction_bottom_of_the_other_spin_eV": 0.0, "hole_mass_mₑ": 5.5, "hole_masses_by_direction_mₑ": {"along a": 2.2, "at 3° from the normal to the ac plane": 11, "normal to the ab plane": "over 50"}, "hole_density_of_states_mass_mₑ": 5.1, "effective_density_of_valence_states_at_300_K_per_cm3": 2.9e+20, "valence_top_at": "zone-boundary point k = (0.5, 0, 0)", "distance_to_the_next_valence_band_of_its_spin_eV": 0.41, "distance_to_the_valence_top_of_the_other_spin_eV": 0.0}, "structure": {"cell": {"a": 4.836, "b": 5.519, "c": 14.979, "alpha": 86.72, "beta": 82.6, "gamma": 85.11}, "sites": [["Ni", "1a", 0, 0, 0], ["H", "2i", 0.0593, 0.6736, 0.4024], ["H", "2i", 0.087, 0.3101, 0.302], ["H", "2i", 0.258, 0.6335, 0.944], ["H", "2i", 0.227, 0.2747, 0.7204], ["H", "2i", 0.2275, 0.3009, 0.8791], ["H", "2i", 0.2821, 0.63, 0.5026], ["H", "2i", 0.346, 0.4603, 0.2283], ["H", "2i", 0.4373, 0.7216, 1.0176], ["H", "2i", 0.4438, 0.0657, 0.876], ["H", "2i", 0.437, 0.4217, 0.3749], ["C", "2i", 0.0768, 0.161, 0.6019], ["C", "2i", 0.0856, 0.9839, 0.5377], ["C", "2i", 0.0755, 0.2662, 0.1619], ["C", "2i", 0.239, 0.1342, 0.6719], ["C", "2i", 0.2356, 0.2933, 0.2407], ["C", "2i", 0.2663, 0.7756, 0.5489], ["C", "2i", 0.4191, 0.9252, 0.6807], ["C", "2i", 0.4306, 0.7448, 0.6188], ["O", "2i", 0.1423, 0.5943, 0.8421], ["O", "2i", 0.1732, 0.1072, 0.1068], ["O", "2i", 0.2506, 0.6862, 0.0062], ["O", "2i", 0.3089, 0.1659, 0.9154], ["O", "2i", 0.4282, 0.0868, 0.2489]], "relaxed_in": "r²SCAN+rVV10", "starting_structure": "a measured one from the Crystallography Open Database"}, "ground_state": {"method": "r²SCAN+rVV10", "program": "dft", "energy_above_hull_meV_per_atom": 151, "magnetic_order": "ferromagnetic", "kind_of_order_is_decided_in_this_method": false}, "notes_on_the_results": {"notes": ["Electrons, whose edge lies at Γ: 0.93 mₑ at 12° from b, 1.29 at 14° from the normal to the bc plane and over 8400 normal to the ab plane, with a harmonic mean of 1.62. Their density-of-states mass, that of one band with both spins which would hold as many carriers as all their valleys do, is 2.10 mₑ. At the edge's own wavevector, the next band of its spin lies 0.65 eV higher. Among the states within 0.1 eV of the edge, that vertical distance falls to about 0.14 eV. The other spin's edge lies at about the same level.", "Holes, whose edge lies at the zone-boundary point k = (0.5, 0, 0): 2.19 mₑ along a, 11.3 at 3° from the normal to the ac plane and 14000 normal to the ab plane, with a harmonic mean of 5.51. Their density-of-states mass, that of one band with both spins which would hold as many carriers as all their valleys do, is 5.13 mₑ. At the edge's own wavevector, the next band of its spin lies 0.67 eV lower. Among the states within 0.1 eV of the edge, that vertical distance falls to about 0.41 eV. The other spin's edge lies at about the same level.", "The remaining notes are on the crystal's structure and ground state.", "Its volume ends 6% smaller than in the measured structure from which it began. The calculation leaves out thermal and zero-point expansion.", "The magnetic order is undecided, since the lowest states are too close to rank with confidence."]}, "run_times": {"this_property": ["r²SCAN+rVV10 single point with band energies, 6 runs (47 atoms, 112 k-points, spin-polarised): from 26 s (bands at 1 k-point) to 1.7 min (bands at 320 k-points) on 16 vCPUs (AMD EPYC), summing to 6.1 min.", "BoltzTraP2, band interpolation and Boltzmann transport (47 atoms, 9 bands, 584 irreducible k-points): 7 s on 4 vCPUs (AMD EPYC).", "Together these used 98 vCPU-minutes."]}}